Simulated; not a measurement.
{"formula": "GdYO2Se", "space_group": "P3m1", "property": "Mössbauer parameters", "of": {"nucleus": "155Gd"}, "method": {"name": "r²SCAN", "program": "dft", "known_error": "In our tests its isomer shifts missed 17 measured ones by 0.02 mm/s on average, of a range of 0.7."}, "notes": ["The parameters are for atoms at rest. Velocities are for the γ ray of 86.5 keV. The coupling is eQVzz, for the ground level's tabulated quadrupole moment Q of +1270 mb (Stone, IAEA, INDC(NDS)-0833, 2021).", "The isomer shift is against a source in SmPd₃, from the density at the nucleus by a straight line that is fitted to the measured shifts of 17 sites. Thirteen of those sites are in closely related silicides, and none is in an oxide. In our tests on three metals, Vzz was 0.4 to 1.6 times the measured one.", "Spin–orbit coupling is left out, which can move the gradients at and beside Gd. In our tests it moved some heavy elements' by next to nothing, and Bi's in Bi₂Se₃ by over half.", "The gradients are those of the magnetic state, whose order, uneven filling of the orbitals or slight distortion can give a site a gradient or an asymmetry that the structure's symmetry forbids.", "The remaining notes are on the crystal's structure and ground state.", "The gap in r²SCAN is typically 20 to 30% too narrow, by our tests.", "r²SCAN can choose the wrong magnetic order, or give one to a crystal that really has none."], "values": {"sites": {"Gd": {"isomer_shift_mm_per_s": 0.51, "quadrupole_coupling_mm_per_s": -0.29, "Vzz_1e21_V_per_m2": -0.65, "asymmetry": 0.01, "Vzz_axis": "along c (towards a neighbouring O)"}}}, "structure": {"cell": {"a": 3.862, "c": 6.839}, "sites": [["Gd", "1a", 0, 0, 0], ["Y", "1b", "1/3", "2/3", 0.4189], ["O", "1a", 0, 0, 0.3373], ["O", "1b", "1/3", "2/3", 0.087], ["Se", "1c", "2/3", "1/3", 0.707]], "relaxed_in": "r²SCAN", "starting_structure": "a calculated one from the Open Quantum Materials Database"}, "ground_state": {"method": "r²SCAN", "program": "dft", "energy_above_hull_meV_per_atom": 2, "magnetic_order": "antiferromagnetic"}, "notes_on_the_results": {"notes": ["No hyperfine field is given, since in our tests at Eu and Gd its contact part was 3 to 8 times the whole measured field."]}, "run_times": {"this_property": ["r²SCAN single point with electric field gradients (10 atoms, 288 k-points, spin-polarised): 28 s on 16 vCPUs (Intel Xeon)."]}}